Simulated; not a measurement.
{"material": "amorphous SiO₂/largely crystalline HfO₂ with an oxide layer of Dy, at 10.9×10¹⁴ cations/cm²", "family": "thinner and thicker dipole layers between amorphous silica and largely crystalline hafnia", "design": {"dopant": "Dy", "codopant": null, "share": 50, "cations": 12}, "added_cations_1e14_per_cm2": {"Dy": 10.88}, "method": "Learned potentials made this structure. NEP89 quenched the two films, and PET-MAD relaxed them, and then, with every mass set to 25 u, melted the middle of the stack at 5000 K, held it at 3200 K for 4.5 ps, cooled it to 1400 K in 9 ps and then to 100 K, and relaxed it. r²SCAN in our DFT code at 500 eV (PAW, Γ point, dipole correction) then relaxed it for up to 12 steps, towards 0.12 eV/Å. Atoms tagged 0 stayed where the potentials put them, and those tagged 2 moved as one body. The undoped stacks' and crystalline oxides' values were calculated beforehand in our DFT code, with the same PAW files. A threshold shift is the vacuum step of a blank, which is the same stack with a layer of HfO₂, less this stack's. The learned potential is poor for open 4f shells, so it melted Y in place of Dy, and only the DFT relaxation tells the two apart. There Dy is trivalent, with its 4f electrons held in the core, so their levels are left out of the gap. The blank's layer has as many cations as this one. What HSE06 adds to the blank is taken from a blank with eight. No cell was tested for whether bonds still join the silica to the hafnia.", "check_against_measurements": "At this dose the method failed its check. With La, Al and Y, mean shifts from the blank were 0.37 V off, where predicting no shift gives 0.29, though the three came out in the measured order. From the stack with no layer, which wasn't the check's zero, they were 0.20 V off. The measured values were interpolated or scaled from other doses, and the other elements and quantities are unchecked at this one. Measured with Dy alone, in other stacks: about −0.25 V from a 1 nm cap, of which an unknown share reached the interface (Van Elshocht et al., Journal of Vacuum Science and Technology B 27, 209, 2009).", "limits": "There is no silicon channel, gate metal or fixed charge, and the layer was put at the interface by hand. The potentials have no explicit long-range electrostatics. PET-MAD's energies favour large dipoles more than r²SCAN's do, so it probably exaggerates differences between layers. The slab's free faces can set its gap. The melt's height is fixed by an assumed volume for each oxide, which the added thickness mostly repeats.", "note": "This is one small glass. Its step scatters from glass to glass by 0.6 to 1.2 V, depending on the layer, so only the mean of many is a prediction. A state's shares are as our DFT code divides it among the atoms, and another division would give other shares.", "caution": "Some of these results are doubtful; see the notes after them.", "zero_of_the_shifts": "The blank only adds HfO₂ to HfO₂, which should shift nothing, yet its vacuum step lies 0.41 ± 0.05 V from that of the stack with no layer, for an unknown cause. So the zero of these shifts is unsure by about that much, and those from the blank were mostly more negative than the measured ones.", "threshold_shift_of_all_cells_V": {"mean": -0.648, "standard_error": 0.07, "cells": 127, "mean_from_the_stack_with_no_layer": -0.243}, "r2SCAN": {"vacuum_step_hafnia_less_silica_eV": -0.12, "slab_gap_eV": 3.929, "highest_filled_state_shares": {"Si": 0.0, "O": 0.94, "Hf": 0.05, "Dy": 0.0}, "lowest_empty_state_shares": {"Si": 0.11, "O": 0.66, "Hf": 0.02, "Dy": 0.21}, "threshold_shift_V": -1.633, "largest_force_left_eV_per_angstrom": 0.657, "dopants": {"Dy": {"effective_coordination_number": 5.21, "oxygen_bond_angstrom": 2.247, "share_of_its_oxygens_on_Si": 0.34, "share_of_its_oxygens_on_Hf": 0.66}}, "Si_O_Si_bridges": 41, "oxygens_on_one_Si": 14, "O_O_bonds": 0}, "structure_from_the_learned_potentials": {"cell_angstrom": [10.5, 10.5, 31.0], "elements": "Si O O O O O O O O O Si O Si O O Si Si Si O O O O Si O O O O O Si O O Si O O O Si Si O O O O O O O O Si O Si O O Si Si Si O Si Si Si Si O O Si O O Si O O O Si O O Si O O O Hf Hf Hf O O Hf Hf O O O O Hf O O O Hf O O Hf O O O Hf O O Hf Hf Hf O Hf O O O O Hf O Hf O O O Hf Hf O O O O Hf O Hf O Hf O O O O Hf O O O O O O O Hf O O O O Hf Hf O Dy O Dy O O O Dy O Dy O Dy O O Dy O Dy Dy Dy Dy Dy O O Dy O O O O O O", "tags": "101111111000101100001001001001001111110001001000101111111000110011000111211211111111222211121212121221211221222221112122212122121222112111211222111111111111111111111111111111", "positions_angstrom": [[5.66, 5.51, 15.43], [1.604, 3.578, 8.888], [9.192, 1.713, 9.614], [0.047, 3.345, 11.141], [7.156, 7.846, 12.052], [8.266, 9.967, 10.388], [9.145, 9.86, 13.087], [7.837, 5.32, 12.461], [5.25, 9.309, 10.813], [5.848, 6.997, 9.25], [1.526, 3.075, 7.355], [8.261, 9.441, 5.623], [9.799, 1.936, 11.075], [1.726, 1.472, 7.289], [9.76, 6.878, 12.187], [0.798, 6.864, 11.516], [8.939, 3.014, 6.27], [4.393, 4.19, 7.297], [9.164, 0.213, 7.746], [5.529, 4.785, 6.238], [4.182, 1.299, 10.64], [5.599, 0.946, 6.452], [9.341, 0.075, 6.129], [1.771, 6.866, 12.78], [7.541, 5.536, 7.808], [2.897, 3.779, 6.691], [2.435, 1.478, 12.831], [0.413, 10.182, 5.867], [8.28, 0.438, 9.067], [9.979, 8.993, 18.22], [4.138, 5.215, 8.529], [7.196, 8.347, 6.256], [1.114, 5.547, 10.605], [6.714, 10.378, 12.598], [0.319, 0.773, 11.585], [2.183, 10.09, 15.346], [2.016, 8.645, 9.428], [4.682, 2.605, 12.831], [1.435, 9.415, 8.107], [3.192, 10.084, 6.219], [8.231, 4.339, 5.566], [1.488, 9.914, 13.888], [5.116, 2.912, 7.992], [6.744, 0.899, 8.782], [8.334, 6.638, 10.033], [7.1, 5.345, 6.248], [7.702, 2.66, 7.293], [7.386, 6.855, 8.752], [3.15, 7.536, 9.053], [7.171, 6.848, 5.568], [1.394, 3.986, 10.431], [4.325, 6.483, 9.528], [0.987, 0.766, 13.094], [8.419, 1.688, 12.025], [4.215, 10.288, 10.04], [8.209, 6.667, 11.64], [8.232, 10.452, 11.954], [1.708, 10.411, 6.851], [7.702, 8.119, 7.785], [9.097, 1.572, 5.478], [3.496, 2.19, 11.834], [7.294, 5.579, 15.508], [4.488, 10.1, 8.448], [6.295, 1.896, 7.59], [0.851, 8.043, 10.386], [2.724, 9.767, 10.356], [5.653, 8.899, 6.273], [4.717, 10.113, 6.839], [10.487, 3.394, 6.78], [2.722, 3.48, 11.21], [5.955, 8.959, 12.221], [4.248, 6.202, 11.106], [4.807, 5.948, 25.522], [4.144, 4.096, 19.575], [0.691, 7.77, 17.154], [6.246, 9.451, 23.995], [0.417, 2.517, 16.033], [1.296, 2.363, 21.806], [1.19, 5.991, 17.821], [7.98, 0.72, 21.402], [2.663, 7.7, 21.371], [3.806, 5.933, 21.604], [6.586, 2.383, 21.595], [6.56, 5.951, 21.885], [2.365, 5.95, 25.471], [0.995, 2.45, 23.99], [10.058, 9.45, 25.522], [5.131, 0.701, 23.704], [3.737, 0.173, 15.386], [5.521, 2.493, 19.744], [6.79, 0.346, 19.841], [10.38, 7.7, 23.707], [5.244, 9.367, 20.075], [5.132, 7.699, 23.708], [1.577, 0.61, 19.756], [10.381, 4.201, 23.706], [0.167, 9.604, 20.097], [2.365, 2.45, 25.463], [6.504, 9.436, 21.908], [8.911, 4.198, 25.099], [6.248, 2.45, 24.0], [8.02, 4.218, 21.272], [10.058, 5.949, 25.522], [7.765, 7.703, 21.46], [1.386, 0.621, 16.303], [5.131, 4.198, 23.708], [2.407, 0.697, 23.508], [1.581, 4.098, 19.93], [0.996, 5.951, 23.996], [2.365, 9.453, 25.468], [3.659, 4.197, 25.096], [7.616, 2.452, 25.478], [7.659, 4.195, 23.515], [3.991, 7.74, 19.786], [2.859, 4.171, 21.47], [0.127, 2.49, 20.057], [7.659, 0.705, 23.515], [9.419, 0.811, 19.684], [7.658, 7.699, 23.514], [4.806, 9.449, 25.519], [3.659, 0.698, 25.094], [6.738, 4.248, 19.753], [6.245, 5.948, 23.998], [4.232, 0.764, 19.862], [3.66, 7.698, 25.097], [7.616, 9.453, 25.468], [1.248, 7.891, 19.816], [2.409, 4.201, 23.509], [1.267, 9.499, 21.868], [8.91, 7.699, 25.098], [10.059, 2.448, 25.519], [10.38, 0.699, 23.704], [9.116, 2.446, 21.593], [9.001, 1.615, 16.552], [4.806, 2.447, 25.522], [3.806, 9.458, 21.605], [3.905, 2.485, 21.636], [2.821, 0.77, 21.458], [7.616, 5.951, 25.47], [6.915, 2.524, 14.751], [1.303, 5.99, 21.856], [2.408, 7.699, 23.513], [0.996, 9.45, 23.994], [8.911, 0.699, 25.098], [0.781, 2.708, 17.988], [2.564, 4.089, 17.9], [9.648, 4.071, 15.6], [0.251, 5.845, 19.942], [9.421, 4.058, 19.699], [4.937, 9.583, 17.957], [9.05, 9.312, 21.276], [7.938, 0.238, 17.967], [5.201, 4.96, 13.934], [7.617, 3.495, 16.687], [4.847, 6.882, 15.604], [5.243, 9.03, 15.903], [6.673, 2.138, 18.07], [0.039, 1.614, 14.107], [4.184, 2.573, 15.37], [10.071, 7.355, 15.681], [6.604, 3.524, 12.914], [9.255, 5.86, 14.526], [5.322, 5.98, 20.044], [3.098, 0.394, 17.993], [3.861, 6.614, 13.134], [8.98, 6.137, 21.172], [2.214, 3.446, 15.666], [8.321, 0.717, 14.674], [2.274, 8.721, 16.248], [3.835, 2.257, 17.505], [7.201, 9.928, 15.984], [4.958, 8.521, 13.387], [6.683, 7.826, 19.787], [5.268, 4.317, 16.463]]}, "structure_after_r2SCAN": {"cell_angstrom": [10.5, 10.5, 31.0], "elements": "Si O O O O O O O O O Si O Si O O Si Si Si O O O O Si O O O O O Si O O Si O O O Si Si O O O O O O O O Si O Si O O Si Si Si O Si Si Si Si O O Si O O Si O O O Si O O Si O O O Hf Hf Hf O O Hf Hf O O O O Hf O O O Hf O O Hf O O O Hf O O Hf Hf Hf O Hf O O O O Hf O Hf O O O Hf Hf O O O O Hf O Hf O Hf O O O O Hf O O O O O O O Hf O O O O Hf Hf O Dy O Dy O O O Dy O Dy O Dy O O Dy O Dy Dy Dy Dy Dy O O Dy O O O O O O", "tags": "101111111000101100001001001001001111110001001000101111111000110011000111211211111111222211121212121221211221222221112122212122121222112111211222111111111111111111111111111111", "positions_angstrom": [[5.848, 5.456, 15.414], [1.604, 3.578, 8.888], [9.147, 1.758, 9.576], [0.082, 3.336, 11.129], [7.213, 7.836, 11.992], [8.316, 9.93, 10.334], [9.279, 9.84, 12.993], [7.933, 5.327, 12.426], [5.319, 9.335, 10.736], [5.848, 6.997, 9.25], [1.526, 3.075, 7.355], [8.261, 9.441, 5.623], [9.846, 1.924, 11.004], [1.726, 1.472, 7.289], [9.831, 6.895, 12.164], [0.861, 6.882, 11.502], [8.939, 3.014, 6.27], [4.393, 4.19, 7.297], [9.164, 0.213, 7.746], [5.529, 4.785, 6.238], [4.261, 1.356, 10.505], [5.599, 0.946, 6.452], [9.341, 0.075, 6.129], [1.903, 6.899, 12.698], [7.541, 5.536, 7.808], [2.897, 3.779, 6.691], [2.523, 1.421, 12.607], [0.413, 10.182, 5.867], [8.28, 0.438, 9.067], [10.219, 8.933, 17.841], [4.138, 5.215, 8.529], [7.196, 8.347, 6.256], [1.12, 5.562, 10.577], [6.794, 10.335, 12.537], [0.384, 0.724, 11.356], [2.422, 10.009, 14.992], [2.05, 8.668, 9.432], [4.766, 2.639, 12.685], [1.435, 9.415, 8.107], [3.192, 10.084, 6.219], [8.231, 4.339, 5.566], [1.655, 9.819, 13.567], [5.116, 2.912, 7.992], [6.744, 0.899, 8.782], [8.372, 6.63, 9.999], [7.1, 5.345, 6.248], [7.702, 2.66, 7.293], [7.386, 6.855, 8.752], [3.176, 7.547, 9.063], [7.171, 6.848, 5.568], [1.414, 4.006, 10.425], [4.333, 6.477, 9.54], [1.098, 0.68, 12.845], [8.498, 1.642, 11.985], [4.253, 10.312, 10.025], [8.292, 6.674, 11.613], [8.311, 10.396, 11.904], [1.708, 10.411, 6.851], [7.702, 8.119, 7.785], [9.097, 1.572, 5.478], [3.572, 2.222, 11.714], [7.471, 5.445, 15.599], [4.488, 10.1, 8.448], [6.295, 1.896, 7.59], [0.886, 8.063, 10.376], [2.764, 9.792, 10.353], [5.653, 8.899, 6.273], [4.717, 10.113, 6.839], [10.487, 3.394, 6.78], [2.776, 3.53, 11.154], [6.01, 8.944, 12.133], [4.288, 6.181, 11.109], [5.099, 5.813, 25.083], [4.424, 3.966, 19.243], [1.027, 7.698, 16.86], [6.538, 9.316, 23.556], [0.726, 2.44, 15.728], [1.586, 2.224, 21.377], [1.505, 5.863, 17.403], [8.25, 0.625, 20.961], [2.945, 7.563, 20.931], [4.106, 5.822, 21.184], [6.884, 2.289, 21.054], [6.849, 5.784, 21.411], [2.657, 5.815, 25.032], [1.287, 2.315, 23.551], [10.35, 9.314, 25.083], [5.423, 0.566, 23.265], [3.946, 0.168, 15.068], [5.753, 2.336, 19.187], [7.094, 0.166, 19.409], [10.672, 7.565, 23.268], [5.509, 9.237, 19.66], [5.424, 7.564, 23.27], [1.847, 0.492, 19.371], [10.673, 4.066, 23.267], [0.445, 9.48, 19.712], [2.657, 2.315, 25.024], [6.785, 9.294, 21.47], [9.203, 4.063, 24.66], [6.54, 2.314, 23.561], [8.254, 4.09, 20.783], [10.35, 5.814, 25.083], [8.041, 7.566, 21.014], [1.584, 0.477, 15.975], [5.423, 4.063, 23.269], [2.699, 0.562, 23.069], [1.847, 4.002, 19.538], [1.288, 5.815, 23.557], [2.657, 9.318, 25.03], [3.951, 4.062, 24.657], [7.908, 2.317, 25.039], [7.951, 4.06, 23.076], [4.255, 7.603, 19.349], [3.171, 4.048, 21.057], [0.463, 2.353, 19.638], [7.951, 0.57, 23.076], [9.717, 0.697, 19.343], [7.95, 7.564, 23.075], [5.098, 9.314, 25.08], [3.951, 0.563, 24.655], [7.052, 4.163, 19.149], [6.537, 5.813, 23.559], [4.523, 0.645, 19.49], [3.952, 7.563, 24.658], [7.908, 9.318, 25.03], [1.526, 7.774, 19.301], [2.701, 4.066, 23.071], [1.551, 9.328, 21.436], [9.202, 7.564, 24.659], [10.351, 2.313, 25.08], [10.672, 0.564, 23.265], [9.411, 2.406, 21.137], [9.322, 1.577, 16.367], [5.098, 2.312, 25.083], [4.086, 9.317, 21.185], [4.184, 2.353, 21.297], [3.128, 0.649, 21.06], [7.908, 5.816, 25.032], [7.013, 2.54, 14.571], [1.58, 5.893, 21.398], [2.7, 7.564, 23.074], [1.288, 9.315, 23.555], [9.204, 0.564, 24.66], [1.209, 2.54, 17.651], [2.917, 4.05, 17.511], [9.951, 4.021, 15.45], [0.535, 5.718, 19.489], [9.66, 3.871, 19.06], [5.095, 9.503, 17.586], [9.314, 9.167, 20.85], [8.318, 0.028, 17.616], [5.404, 4.845, 13.929], [8.15, 3.542, 16.961], [5.142, 6.894, 15.404], [5.5, 9.048, 15.56], [6.916, 1.926, 17.614], [0.19, 1.564, 13.856], [4.648, 2.536, 15.165], [10.288, 7.292, 15.493], [6.732, 3.496, 12.744], [9.351, 5.772, 14.467], [5.6, 5.858, 19.581], [3.308, 0.318, 17.63], [3.972, 6.532, 13.179], [9.236, 5.976, 20.645], [2.561, 3.269, 15.353], [8.477, 0.857, 14.514], [2.57, 8.611, 15.84], [4.222, 2.142, 17.296], [7.498, 9.844, 15.697], [4.976, 8.492, 13.249], [6.96, 7.702, 19.343], [5.193, 4.421, 16.448]]}, "notes_on_the_results": {"known_limit": "Where our DFT code holds a lanthanide's 4f shell in the core, it uses pslibrary's PAW files with an added f projector. That projector was set by agreement with VASP, so a repeat in VASP isn't wholly independent. "}, "run_times": ["melt and quench of 2 cells with the learned potential PET-MAD, 64 runs (174 atoms): 2,479 to 5,408 s each on 4 vCPUs (AMD EPYC, Intel Xeon).", "r²SCAN relaxation in our DFT code, 127 runs (174 atoms): 151 to 1,354 s each on 16 vCPUs (AMD EPYC, Intel Xeon).", "HSE06 single point in our DFT code, 4 runs (174 atoms): 646 to 1,273 s each on 16 vCPUs (AMD EPYC, Intel Xeon)."]}